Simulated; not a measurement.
{"formula": "Rb2BaIrO5", "space_group": "Immm", "property": "effective masses", "method": {"name": "r²SCAN without spin–orbit coupling or phonons, as the bare bands' conductivity masses, averaged over each edge's carriers at 300 K", "program": "The DFT code and BoltzTraP2 26.3.1", "known_error": "We have no test on magnets or on bands as narrow as its holes', whose masses depend strongly on the functional, and whose real carriers often hop as small polarons."}, "notes": ["A carrier's mass is the harmonic mean over directions.", "The distance to the next band is the least at one k-point, among the states within 0.1 eV of the edge.", "Spin–orbit coupling on its heavy atoms can change the masses markedly.", "The moments are held in their order, which a real crystal may have lost at 300 K. Another order, even of nearly the same energy, can halve or double a heavy mass.", "Values are capped at 50 mₑ. A heavier mass is only rough, and the interpolation's noise can make it far too light.", "The remaining notes are on the crystal's structure and ground state.", "The magnetic orders were compared without spin–orbit coupling, which is strong on Ir, and can change which is lowest.", "r²SCAN can choose the wrong magnetic order, or give one to a crystal that really has none."], "caution": "Some of these results are doubtful; see the notes after them.", "structure": {"cell": {"a": 3.864, "b": 5.981, "c": 13.245}, "sites": [["Rb", "4i", 0, 0, 0.2806], ["Ba", "2b", 0, 0.5, 0.5], ["Ir", "2d", 0.5, 0, 0.5], ["O", "2c", 0.5, 0.5, 0], ["O", "8l", 0, 0.2676, 0.1016]], "relaxed_in": "r²SCAN", "starting_structure": "a calculated one from the Alexandria database"}, "values": {"electron_mass_mₑ": 2.6, "electron_masses_by_direction_mₑ": {"along a": 1.0, "along b": 8.1, "along c": 26}, "electron_density_of_states_mass_mₑ": 6.5, "effective_density_of_conduction_states_at_300_K_per_cm3": 4.1e+20, "distance_to_the_next_conduction_band_of_its_spin_eV": 0.01, "hole_mass_mₑ": 4.6, "hole_masses_by_direction_mₑ": {"along b": 2.2, "along a": 5.3, "along c": "over 50"}, "hole_density_of_states_mass_mₑ": 7.5, "effective_density_of_valence_states_at_300_K_per_cm3": 5.1e+20, "distance_to_the_next_valence_band_of_its_spin_eV": 0.15}, "ground_state": {"method": "r²SCAN", "program": "dft", "energy_above_hull_meV_per_atom": 4, "magnetic_order": "antiferromagnetic"}, "notes_on_the_results": {"notes": ["Holes: 2.19 mₑ along b, 5.33 along a and 100 along c, with a harmonic mean of 4.58. Their density-of-states mass, with all bands and valleys, is 7.47 mₑ. At the edge's own wavevector, the next band of its spin lies 0.20 eV lower. Among the states within 0.1 eV of the edge, that vertical distance falls to about 0.15 eV.", "The gap of these bands, 0.65 eV, is well under HSE06's, 1.91, so their edges may be other states than the real ones, or have other shapes.", "The magnetic cell is twice as large as the crystal's primitive cell. That folds the bands, so the next band can be the same one, brought from another wavevector.", "The remaining notes are on the crystal's structure and ground state.", "Without a U, the gap in r²SCAN of a compound with moments on an open d shell can be several times too narrow."]}, "run_times": {"this_property": ["r²SCAN single point with band energies, 6 runs (18 atoms, 240 k-points, spin-polarised): from 28 s (bands at 1 k-point) to 2.1 min (bands at 258 k-points) on 16 vCPUs (Intel Xeon), summing to 8.4 min.", "BoltzTraP2, band interpolation and Boltzmann transport (18 atoms, 12 bands, 573 irreducible k-points): 6 s on 4 vCPUs (AMD EPYC).", "Together these used 2.2 vCPU-hours."]}}